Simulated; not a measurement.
{"formula": "KIBr", "space_group": "C2/m", "property": "Bader charges", "method": {"name": "r²SCAN+rVV10, with Bader's analysis of the density", "program": "our DFT code", "known_error": "In our tests on over 100 crystals, our DFT code's and VASP's mean charges of an element differed by 0.01 e in the median, and by about 0.3 e at most, in perchlorates, where our DFT code's match a calculation with all the electrons."}, "notes": ["A Bader charge is not an oxidation state: in a salt it's usually smaller, and in an alloy it also counts how the atoms share the space.", "Our own script averages the atoms' charges, and gives any maximum of the density on a bond between two like atoms of a non-metal or metalloid to those atoms.", "The values leave out spin–orbit coupling.", "The remaining notes are on the crystal's structure and ground state.", "The gap of a halide in r²SCAN+rVV10 is typically 25 to 35% too narrow, by our tests.", "With spin–orbit coupling a gap in r²SCAN+rVV10 is usually too narrow, so it needn't be nearer the real one than the gap without."], "values": {"mean_charges_e": {"K": 0.84, "I": -0.11, "Br": -0.73}, "mean_basin_volumes_Å3": {"K": 21.8, "I": 49.7, "Br": 42.6}}, "structure": {"cell": {"a": 22.899, "b": 4.564, "c": 4.573, "beta": 93.54}, "sites": [["K", "4i", 0.168, 0, 0.2194], ["I", "4i", 0.444, 0, 0.1006], ["Br", "4i", 0.3121, 0, 0.2813]], "relaxed_in": "r²SCAN+rVV10", "starting_structure": "a calculated one from the Alexandria database"}, "ground_state": {"method": "r²SCAN+rVV10", "program": "our DFT code", "energy_above_hull_meV_per_atom": 24, "magnetic_order": "none"}, "notes_on_the_results": {"notes": ["The basins leave out 4% of the cell, where the density is under 0.001 electrons per bohr³.", "The remaining notes are on the crystal's structure and ground state.", "The crystal's relaxation began in space group P-1 with 6 atoms in the primitive cell, and ended within 0.03 Å of the higher symmetry of space group C2/m."]}, "run_times": {"this_property": ["Our DFT code, r²SCAN+rVV10 single point with Bader charges (6 atoms, 168 k-points): 9 s on 16 vCPUs (Intel Xeon)."]}}